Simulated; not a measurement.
{"formula": "ScPSe3S", "space_group": "P-1", "property": "spin–orbit splittings at the band edges", "method": {"name": "r²SCAN with spin–orbit coupling", "program": "dft", "known_error": "In our tests on 11 semiconductors with no atom heavier than tellurium, r²SCAN's split-off energies were typically 5% under the measured ones (in Carrier and Wei, arXiv:cond-mat/0403409), while its gaps are usually too narrow, and its spin splittings have had only one test against measurement (Sakano et al., arXiv:1205.3005)."}, "notes": ["The bands, and so the gap, were made self-consistent with spin–orbit coupling, with no atom moved.", "The crystal has an inversion, which with time reversal keeps every level twofold, so no band's spins are split.", "Coordinates of k are in the reciprocal axes of the conventional cell.", "The remaining notes are on the crystal's structure and ground state.", "The gap in r²SCAN+rVV10 is typically 20 to 30% too narrow, by our tests."], "caution": "The crystal's structure or ground state is in some doubt; see the notes after the results.", "values": {"r²SCAN_gap_without_the_coupling_eV": 1.48, "r²SCAN_gap_with_the_coupling_eV": 1.46, "valence_top_at": "Γ", "conduction_bottom_at": "near k = (0.05, 0.02, 0.27)", "valence_spin_splitting_meV": 0, "valence_spin_splitting_coefficient_α_eV_Å": 0, "conduction_spin_splitting_meV": 0, "conduction_spin_splitting_coefficient_α_eV_Å": 0}, "structure": {"cell": {"a": 6.424, "b": 6.786, "c": 6.842, "alpha": 82.55, "beta": 88.5, "gamma": 81.86}, "sites": [["Sc", "2i", 0.2057, 0.193, 0.0664], ["P", "2i", 0.3141, 0.7735, 0.8087], ["Se", "2i", 0.0792, 0.0462, 0.7369], ["Se", "2i", 0.1104, 0.5446, 0.7695], ["Se", "2i", 0.4046, 0.7761, 0.1189], ["S", "2i", 0.4224, 0.2469, 0.3578]], "relaxed_in": "r²SCAN+rVV10", "starting_structure": "a calculated one from the Open Quantum Materials Database"}, "ground_state": {"method": "r²SCAN+rVV10", "program": "dft", "energy_above_hull_meV_per_atom": 8, "magnetic_order": "none"}, "notes_on_the_results": {"notes": ["Without the coupling, neither edge is a threefold level that lies clear of the other bands, so no split-off energy is given.", "The remaining notes are on the crystal's structure and ground state.", "Another structure of this formula, one from OQMD in space group P-1 too but with its atoms arranged differently, lies 6 meV per atom below the crystal."]}, "run_times": {"this_property": ["r²SCAN single point (12 atoms, 36 k-points): 15 s on 4 vCPUs (AMD EPYC).", "r²SCAN single point (12 atoms, 144 k-points): 12 s on 16 vCPUs (AMD EPYC).", "r²SCAN single point with band energies, 2 runs (12 atoms, 36 k-points): 8 s (bands at 51 k-points) and 15 s (bands at 126 k-points) on 16 vCPUs (AMD EPYC).", "r²SCAN single point with band energies (12 atoms, 36 k-points, bands at 30 k-points): 18 s on 4 vCPUs (AMD EPYC).", "r²SCAN+SOC single point with band energies (12 atoms, 36 k-points, with a search for the band edges over many further k-points): 20 s on 16 vCPUs (AMD EPYC).", "Together these used 17 vCPU-minutes."]}}